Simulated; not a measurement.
{"formula": "CsAsF4", "space_group": "P2_1", "property": "electric field gradients and quadrupole couplings", "method": {"name": "r²SCAN", "program": "dft", "known_error": "In our tests on 74 crystals, 83 quadrupole couplings of various elements lay typically 10% from the measured ones, and within 25% four times in five, though small ones can be far off."}, "notes": ["The gradients are for atoms at rest. Vzz is the tensor's principal value of largest size. A coupling is the size of eQVzz/h, for the isotope's tabulated quadrupole moment Q (Stone, IAEA, INDC(NDS)-0833, 2021). A site's number counts its element's sites in the structure's order.", "The remaining notes are on the crystal's structure and ground state.", "The gap of a halide in r²SCAN is typically 25 to 35% too narrow, by our tests."], "structure": {"cell": {"a": 6.611, "b": 4.809, "c": 8.495, "beta": 111.87}, "sites": [["Cs", "2a", 0.0985, 0, 0.282], ["As", "2a", 0.4565, 1.0081, 0.8086], ["F", "2a", 0.1544, -0.0049, 0.6623], ["F", "2a", 0.233, 0.4756, 0.0892], ["F", "2a", 0.4529, 0.6437, 0.7804], ["F", "2a", 0.4963, 0.586, 0.3769]], "relaxed_in": "r²SCAN", "starting_structure": "a measured one from the Crystallography Open Database"}, "values": {"sites": {"Cs": {"Vzz_1e21_V_per_m2": -1.85, "asymmetry": 0.59, "isotope": "133Cs", "quadrupole_coupling_size_MHz": 0.153, "highest_NQR_line_MHz": 0.032}, "As": {"Vzz_1e21_V_per_m2": -23.5, "asymmetry": 0.22, "Vzz_axis": "at 45° to its shortest bond (to F)", "isotope": "75As", "quadrupole_coupling_size_MHz": 177, "highest_NQR_line_MHz": 89.0}, "F1": {"Vzz_1e21_V_per_m2": 10.2, "asymmetry": 0.13}, "F2": {"Vzz_1e21_V_per_m2": 10.3, "asymmetry": 0.14}, "F3": {"Vzz_1e21_V_per_m2": 16.5, "asymmetry": 0.18}, "F4": {"Vzz_1e21_V_per_m2": 16.6, "asymmetry": 0.18}}}, "ground_state": {"method": "r²SCAN", "program": "dft", "energy_above_hull_meV_per_atom": 0, "magnetic_order": "none"}, "notes_on_the_results": {"notes": ["By Löwdin's projections, As's p orbital along the axis of Vzz holds 0.81 electrons, and the two across it 0.49 each on average. These counts move charge from anions to cations, so they compare only between sites with like neighbours, and to about 0.03 electron. In our tests such counts followed large changes of a gradient, but not always those of about 10%."]}, "run_times": {"this_property": ["r²SCAN single point with electric field gradients (12 atoms, 168 k-points): 27 s on 4 vCPUs (AMD EPYC).", "r²SCAN single point (12 atoms, 168 k-points): 44 s on 4 vCPUs (AMD EPYC).", "Together these used 4.7 vCPU-minutes."]}}